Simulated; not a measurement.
{"formula": "Cs2Mg3S4", "space_group": "Ibam", "property": "band gap", "method": {"name": "HSE06, without phonons or spin–orbit coupling, but for the values that name the coupling", "program": "dft", "known_error": "In our tests on crystals other than halides to which it gave 4 to 6 eV, HSE06 missed 14 measured band gaps by 0.4 eV on average, nearly always too narrow, and 28 edges of absorption by as much, either way."}, "notes": ["Coordinates of k are in the reciprocal axes of the conventional cell."], "structure": {"cell": {"a": 6.059, "b": 11.521, "c": 14.206}, "sites": [["Cs", "8j", 0.2331, 0.3816, 0], ["Mg", "4a", 0, 0, 0.25], ["Mg", "8g", 0, 0.2748, 0.25], ["S", "16k", 0.2172, 0.1349, 0.1537]], "relaxed_in": "r²SCAN+rVV10", "starting_structure": "a calculated one from the Open Quantum Materials Database"}, "values": {"band_gap_eV": 4.53, "gap_type": "indirect", "valence_top_at": "zone-boundary point k = (0, 0, 1)", "conduction_bottom_at": "Γ", "least_direct_gap_eV": 4.58, "least_direct_gap_at": "zone-boundary point k = (0, 0, 1)", "band_gap_with_spin_orbit_eV": 4.53}, "ground_state": {"method": "r²SCAN+rVV10", "program": "dft", "energy_above_hull_meV_per_atom": 0, "band_gap_eV": 3.96, "magnetic_order": "none"}, "notes_on_the_results": {"notes": ["Spin–orbit coupling doesn't change the gap in r²SCAN on this structure, and so is taken not to change HSE06's."]}, "run_times": {"this_property": ["HSE06 single point with band energies (18 atoms, 12 k-points, bands at 4 k-points): 18 s on 16 vCPUs (Intel Xeon).", "r²SCAN single point, 2 runs (18 atoms): 16 s (24 k-points) and 33 s (80 k-points) on 4 vCPUs (Intel Xeon).", "r²SCAN single point with band energies (18 atoms, 24 k-points, bands at 58 k-points): 11 s on 16 vCPUs (AMD EPYC).", "r²SCAN single point with band energies, 2 runs (18 atoms, 24 k-points): 20 s (bands at 11 k-points) and 23 s (bands at 20 k-points) on 4 vCPUs (Intel Xeon).", "r²SCAN+SOC single point with band energies (18 atoms, 24 k-points, with a search for the band edges over many further k-points): 12 s on 16 vCPUs (AMD EPYC).", "Together these used 17 vCPU-minutes.", "Of these, the runs added for a study of the band edges with spin–orbit coupling (methods run: r²SCAN, r²SCAN+SOC) used 12 vCPU-minutes.", "A calculation may also rest on runs that weren't added for it."]}}